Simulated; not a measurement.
{"formula": "PbSO4", "space_group": "Pnma", "property": "spin–orbit splittings at the band edges", "method": {"name": "r²SCAN with spin–orbit coupling", "program": "dft", "known_error": "In our tests on 11 semiconductors with no atom heavier than tellurium, r²SCAN's split-off energies were typically 5% under the measured ones (in Carrier and Wei, arXiv:cond-mat/0403409), while its gaps are usually too narrow, and its spin splittings have had only one test against measurement (Sakano et al., arXiv:1205.3005)."}, "notes": ["The bands, and so the gap, were made self-consistent with spin–orbit coupling, with no atom moved.", "The crystal has an inversion, which with time reversal keeps every level twofold, so no band's spins are split.", "Coordinates of k are in the reciprocal axes of the conventional cell.", "The remaining notes are on the crystal's structure and ground state.", "The gap in r²SCAN is typically 20 to 30% too narrow, by our tests.", "With spin–orbit coupling a gap in r²SCAN is usually too narrow, so it needn't be nearer the real one than the gap without."], "caution": "The crystal's structure or ground state is in some doubt; see the notes after the results.", "structure": {"cell": {"a": 14.189, "b": 5.238, "c": 4.716}, "sites": [["Pb", "4c", 0.1005, 0.25, 0.2044], ["S", "4c", 0.3651, 0.25, 0.1637], ["O", "4c", 0.27, 0.25, 0.2838], ["O", "4c", 0.3646, 0.25, 0.8505], ["O", "8d", 0.0817, 0.5188, 0.76]], "relaxed_in": "r²SCAN", "starting_structure": "a calculated one from the Materials Project"}, "values": {"r²SCAN_gap_without_the_coupling_eV": 4.93, "r²SCAN_gap_with_the_coupling_eV": 4.34, "valence_top_at": "near k = (0, 0, 0.46)", "conduction_bottom_at": "near k = (0, 0.44, 0)", "valence_spin_splitting_meV": 0, "valence_spin_splitting_coefficient_α_eV_Å": 0, "conduction_spin_splitting_meV": 0, "conduction_spin_splitting_coefficient_α_eV_Å": 0}, "ground_state": {"method": "r²SCAN", "program": "dft", "energy_above_hull_meV_per_atom": 33, "magnetic_order": "none"}, "notes_on_the_results": {"notes": ["Without the coupling, neither edge is a threefold level that lies clear of the other bands, so no split-off energy is given.", "The remaining notes are on the crystal's structure and ground state.", "The crystal's relaxation moved far from the starting structure.", "The crystal lies 33 meV per atom above another structure of this formula, a measured one (COD 9015524) in space group Pnma too but with its atoms arranged differently."]}, "run_times": {"this_property": ["r²SCAN+SOC single point with band energies (24 atoms, 32 k-points, with a search for the band edges over many further k-points): 17 s on 16 vCPUs (AMD EPYC)."]}}